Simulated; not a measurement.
{"material": "amorphous SiO₂/largely crystalline HfO₂ with an oxide layer of 75% V and 25% Ca", "family": "dipole layers between amorphous silica and largely crystalline hafnia", "design": {"dopant": "Ca", "codopant": "V", "share": 75}, "added_cations_1e14_per_cm2": {"Ca": 1.81, "V": 5.44}, "method": "Learned potentials made this structure. NEP89 quenched the two films, and PET-MAD relaxed them, and then, with every mass set to 25 u, melted the middle of the stack at 5000 K, held it at 3200 K for 4.5 ps, cooled it to 1400 K in 9 ps and then to 100 K, and relaxed it. r²SCAN at 500 eV (PAW, Γ point, dipole correction) then relaxed it for up to 12 steps, towards 0.12 eV/Å. Atoms tagged 0 stayed where the potentials put them, and those tagged 2 moved as one body. The undoped stacks' and crystalline oxides' values were calculated beforehand in the DFT code, with the same PAW files. A threshold shift is the vacuum step of a blank, which is the same stack with a layer of HfO₂, less this stack's.", "check_against_measurements": "This method missed its check: for six elements, differences between mean shifts were 0.32 V off, where 0.25 was allowed and predicting no change gives 0.44. That supports a large change's direction, and not its size. The other quantities are unchecked. No measured shift was compared for Ca. No measured shift was compared for V.", "limits": "There is no silicon channel, gate metal or fixed charge, and the layer was put at the interface by hand. The potentials have no explicit long-range electrostatics. PET-MAD's energies favour large dipoles more than r²SCAN's do, so it probably exaggerates differences between layers. The slab's free faces can set its gap. The melt's height is fixed by an assumed volume for each oxide, which the added thickness mostly repeats.", "note": "This is one small glass. Its step scatters from glass to glass by 0.6 to 1.2 V, depending on the layer, so only the mean of many is a prediction. A state's shares are as the DFT code divides it among the atoms, and another division would give other shares.", "zero_of_the_shifts": "The blank only adds HfO₂ to HfO₂, which should shift nothing, yet its vacuum step lies 0.26 ± 0.05 V from that of the stack with no layer, for an unknown cause. So the zero of these shifts is unsure by about that much, and those from the blank were mostly more negative than the measured ones.", "threshold_shift_of_all_cells_V": {"mean": -0.392, "standard_error": 0.072, "cells": 125, "mean_from_the_stack_with_no_layer": -0.116}, "r2SCAN": {"vacuum_step_hafnia_less_silica_eV": -1.384, "slab_gap_eV": 2.287, "highest_filled_state_shares": {"O": 0.94, "Si": 0.0, "Hf": 0.05, "V": 0.01, "Ca": 0.0}, "lowest_empty_state_shares": {"O": 0.26, "Si": 0.0, "Hf": 0.03, "V": 0.7, "Ca": 0.0}, "threshold_shift_V": 0.045, "largest_force_left_eV_per_angstrom": 0.101, "dopants": {"Ca": {"effective_coordination_number": 5.45, "oxygen_bond_angstrom": 2.351, "share_of_its_oxygens_on_Si": 0.17, "share_of_its_oxygens_on_Hf": 0.75}, "V": {"effective_coordination_number": 3.89, "oxygen_bond_angstrom": 1.711, "share_of_its_oxygens_on_Si": 0.25, "share_of_its_oxygens_on_Hf": 0.58}}, "Si_O_Si_bridges": 43, "oxygens_on_one_Si": 10, "O_O_bonds": 0}, "structure_from_the_learned_potentials": {"cell_angstrom": [10.5, 10.5, 30.0], "elements": "O Si O O O O Si O O O Si O O O Si O O Si O Si O Si O O O Si O Si Si O Si Si O O O O Si O O O O O Si O O O O O Si Si Si Si O O O O O O O O Si O O Si Si Si O O Si O Si O Hf O O O Hf Hf Hf O O O Hf Hf O O O Hf Hf O O Hf O O O O Hf O O Hf Hf Hf O O O O O O Hf O Hf O O O O O Hf O Hf Hf O Hf O Hf O O O O O O Hf O Hf O O O O O Hf Hf O O O O O O O O O O O O V Ca O V V V O O Ca V O O O O O V O", "tags": "1010111101100101101110101000101111011100001000010010101001000001011011002222222111221221121211111221122211222111212121212121212122112212121112111111111111111111111111111", "positions_angstrom": [[6.034, 5.233, 12.454], [9.276, 6.598, 8.903], [1.315, 9.923, 10.224], [2.996, 5.014, 5.186], [6.443, 10.182, 10.708], [7.373, 10.003, 13.202], [9.576, 5.522, 11.579], [8.327, 1.565, 18.7], [1.563, 6.036, 6.917], [8.831, 6.384, 10.435], [10.427, 0.132, 10.742], [9.256, 2.443, 7.471], [2.486, 1.594, 8.91], [5.15, 8.743, 12.595], [8.118, 1.306, 7.36], [9.102, 10.245, 9.899], [4.518, 6.746, 14.473], [5.619, 5.34, 8.457], [3.236, 0.818, 11.263], [2.672, 0.288, 9.859], [7.665, 2.302, 14.311], [3.418, 9.474, 7.44], [4.533, 3.208, 11.65], [8.483, 7.932, 8.385], [8.114, 1.521, 11.475], [4.455, 5.193, 5.889], [5.246, 6.572, 5.527], [1.819, 4.564, 6.254], [3.716, 9.568, 15.595], [4.248, 5.209, 7.547], [4.007, 1.806, 12.293], [0.48, 3.239, 10.324], [3.419, 5.617, 11.878], [9.723, 4.02, 10.997], [0.328, 7.123, 8.85], [6.929, 7.304, 13.848], [6.048, 10.09, 12.296], [1.804, 3.802, 11.063], [0.644, 3.569, 8.758], [4.739, 2.2, 7.603], [10.146, 8.079, 6.475], [4.772, 8.794, 6.864], [5.484, 8.004, 14.024], [6.522, 4.073, 7.938], [7.016, 1.912, 6.326], [3.622, 9.763, 9.043], [6.17, 6.789, 7.985], [5.795, 2.8, 16.44], [5.922, 2.996, 6.847], [5.887, 7.631, 6.612], [7.71, 0.596, 10.21], [8.675, 8.676, 6.959], [2.977, 2.151, 13.512], [8.685, 10.321, 7.008], [0.281, 1.688, 10.553], [0.257, 4.085, 6.15], [2.465, 3.141, 6.775], [0.627, 6.084, 11.798], [2.119, 8.528, 7.293], [7.323, 1.287, 8.774], [10.026, 3.853, 7.604], [3.101, 0.407, 6.707], [5.366, 3.873, 5.587], [4.811, 4.801, 11.505], [0.922, 7.451, 7.356], [7.161, 5.747, 13.498], [8.66, 5.552, 12.898], [9.201, 5.213, 8.004], [1.902, 5.077, 12.068], [5.268, 5.219, 10.012], [3.167, 1.871, 7.455], [7.318, 8.254, 6.121], [9.715, 2.418, 23.284], [8.36, 9.422, 24.745], [3.11, 5.918, 24.755], [8.36, 5.918, 24.746], [9.728, 5.917, 23.278], [7.058, 4.166, 24.384], [9.728, 9.419, 23.276], [8.767, 4.438, 19.962], [0.198, 3.562, 18.284], [0.043, 9.334, 17.273], [1.813, 7.668, 24.385], [7.065, 7.669, 24.376], [0.065, 2.176, 13.45], [8.302, 0.682, 22.794], [5.91, 2.42, 24.813], [0.19, 8.931, 19.329], [7.574, 8.024, 20.717], [3.052, 4.161, 22.804], [1.625, 4.49, 13.562], [1.805, 0.67, 24.392], [5.412, 1.135, 18.674], [6.991, 9.974, 20.602], [6.888, 6.231, 21.171], [1.598, 7.608, 19.091], [5.289, 0.587, 20.626], [0.658, 2.418, 24.814], [5.581, 4.166, 23.0], [6.676, 2.63, 18.372], [0.248, 4.067, 20.224], [4.476, 5.919, 23.282], [0.332, 4.166, 23.001], [5.92, 5.924, 24.804], [7.0, 2.145, 20.756], [9.912, 2.307, 21.227], [3.064, 7.67, 22.8], [5.58, 0.672, 23.0], [4.463, 2.42, 23.291], [4.436, 2.363, 21.252], [8.604, 0.84, 20.518], [3.825, 5.888, 21.113], [5.921, 9.417, 24.806], [3.68, 3.041, 18.333], [5.59, 7.67, 22.988], [8.34, 7.769, 16.249], [7.058, 0.671, 24.383], [1.202, 2.96, 15.721], [4.475, 9.42, 23.284], [8.763, 0.897, 13.308], [3.101, 2.421, 24.773], [2.108, 7.077, 20.89], [8.302, 4.159, 22.796], [7.161, 4.321, 20.961], [0.668, 5.922, 24.808], [8.204, 3.316, 16.852], [3.109, 9.421, 24.756], [2.116, 4.914, 19.305], [0.332, 0.673, 23.001], [3.05, 0.682, 22.805], [3.654, 4.01, 20.335], [8.943, 7.781, 19.153], [1.807, 4.166, 24.391], [8.352, 2.42, 24.764], [1.897, 2.782, 20.69], [0.342, 7.669, 22.991], [0.467, 5.92, 21.175], [8.315, 7.671, 22.791], [1.979, 3.848, 17.522], [1.567, 0.78, 20.984], [9.355, 9.342, 21.097], [0.668, 9.416, 24.807], [0.173, 0.487, 19.539], [3.905, 0.171, 16.774], [7.824, 9.831, 17.708], [2.6, 5.359, 16.345], [9.227, 0.213, 15.295], [1.881, 1.567, 17.601], [6.994, 4.938, 14.885], [10.383, 8.44, 14.637], [10.236, 10.248, 12.297], [5.259, 0.934, 12.781], [1.446, 2.837, 14.069], [1.45, 8.913, 13.06], [3.101, 8.185, 16.315], [3.437, 1.221, 18.083], [2.987, 6.732, 15.37], [7.145, 3.32, 15.551], [6.44, 7.835, 18.866], [1.926, 6.972, 14.172], [9.998, 1.553, 17.235], [9.557, 9.087, 15.857], [2.8, 9.958, 14.377], [5.733, 4.09, 19.508], [3.145, 0.512, 19.637], [4.473, 9.459, 21.284], [5.26, 9.115, 15.188], [7.731, 8.241, 17.846], [1.492, 9.205, 21.02]]}, "structure_after_r2SCAN": {"cell_angstrom": [10.5, 10.5, 30.0], "elements": "O Si O O O O Si O O O Si O O O Si O O Si O Si O Si O O O Si O Si Si O Si Si O O O O Si O O O O O Si O O O O O Si Si Si Si O O O O O O O O Si O O Si Si Si O O Si O Si O Hf O O O Hf Hf Hf O O O Hf Hf O O O Hf Hf O O Hf O O O O Hf O O Hf Hf Hf O O O O O O Hf O Hf O O O O O Hf O Hf Hf O Hf O Hf O O O O O O Hf O Hf O O O O O Hf Hf O O O O O O O O O O O O V Ca O V V V O O Ca V O O O O O V O", "tags": "1010111101100101101110101000101111011100001000010010101001000001011011002222222111221221121211111221122211222111212121212121212122112212121112111111111111111111111111111", "positions_angstrom": [[6.13, 5.219, 12.482], [9.276, 6.598, 8.903], [1.353, 9.946, 10.264], [2.996, 5.014, 5.186], [6.506, 10.236, 10.751], [7.457, 10.09, 13.247], [9.654, 5.547, 11.575], [8.676, 1.602, 18.776], [1.563, 6.036, 6.917], [8.867, 6.395, 10.446], [10.484, 0.168, 10.8], [9.256, 2.443, 7.471], [2.486, 1.594, 8.91], [5.239, 8.816, 12.658], [8.118, 1.306, 7.36], [9.16, 10.303, 9.939], [4.711, 6.782, 14.479], [5.619, 5.34, 8.457], [3.314, 0.831, 11.261], [2.7, 0.302, 9.872], [7.781, 2.393, 14.385], [3.418, 9.474, 7.44], [4.598, 3.232, 11.632], [8.483, 7.932, 8.385], [8.173, 1.582, 11.493], [4.455, 5.193, 5.889], [5.246, 6.572, 5.527], [1.819, 4.564, 6.254], [4.006, 9.581, 15.753], [4.248, 5.209, 7.547], [4.069, 1.844, 12.289], [0.542, 3.266, 10.332], [3.507, 5.642, 11.894], [9.788, 4.044, 11.001], [0.328, 7.123, 8.85], [7.091, 7.346, 13.775], [6.13, 10.161, 12.341], [1.876, 3.85, 11.039], [0.644, 3.569, 8.758], [4.739, 2.2, 7.603], [10.146, 8.079, 6.475], [4.772, 8.794, 6.864], [5.664, 8.048, 14.043], [6.522, 4.073, 7.938], [7.016, 1.912, 6.326], [3.622, 9.763, 9.043], [6.17, 6.789, 7.985], [6.076, 2.944, 16.612], [5.922, 2.996, 6.847], [5.887, 7.631, 6.612], [7.761, 0.648, 10.23], [8.675, 8.676, 6.959], [3.025, 2.19, 13.494], [8.685, 10.321, 7.008], [0.367, 1.722, 10.619], [0.257, 4.085, 6.15], [2.465, 3.141, 6.775], [0.7, 6.109, 11.779], [2.119, 8.528, 7.293], [7.323, 1.287, 8.774], [10.026, 3.853, 7.604], [3.101, 0.407, 6.707], [5.366, 3.873, 5.587], [4.895, 4.824, 11.525], [0.922, 7.451, 7.356], [7.273, 5.768, 13.5], [8.77, 5.547, 12.912], [9.201, 5.213, 8.004], [1.981, 5.119, 12.054], [5.323, 5.243, 10.023], [3.167, 1.871, 7.455], [7.318, 8.254, 6.121], [10.054, 2.585, 23.389], [8.699, 9.589, 24.849], [3.448, 6.085, 24.859], [8.698, 6.084, 24.851], [10.067, 6.084, 23.382], [7.397, 4.332, 24.488], [10.066, 9.586, 23.38], [9.027, 4.537, 19.946], [0.523, 3.574, 18.381], [0.16, 9.627, 17.418], [2.152, 7.834, 24.489], [7.404, 7.835, 24.48], [0.143, 2.263, 13.518], [8.64, 0.849, 22.899], [6.249, 2.587, 24.917], [0.473, 9.114, 19.437], [7.886, 8.186, 20.827], [3.39, 4.327, 22.908], [1.716, 4.556, 13.562], [2.144, 0.837, 24.496], [5.755, 1.343, 18.765], [7.336, 10.134, 20.72], [7.238, 6.38, 21.321], [1.843, 7.76, 19.197], [5.649, 0.762, 20.72], [0.996, 2.585, 24.918], [5.919, 4.333, 23.104], [7.093, 2.798, 18.512], [0.541, 4.193, 20.284], [4.814, 6.085, 23.386], [0.671, 4.332, 23.106], [6.259, 6.09, 24.909], [7.333, 2.292, 20.802], [10.148, 2.538, 21.338], [3.403, 7.837, 22.905], [5.918, 0.839, 23.104], [4.802, 2.586, 23.396], [4.751, 2.515, 21.351], [8.975, 0.999, 20.639], [4.095, 6.043, 21.188], [6.26, 9.584, 24.91], [3.986, 3.169, 18.446], [5.929, 7.837, 23.092], [8.544, 7.93, 16.342], [7.397, 0.838, 24.488], [1.358, 3.028, 15.772], [4.814, 9.587, 23.388], [8.838, 0.99, 13.34], [3.44, 2.588, 24.877], [2.392, 7.242, 21.001], [8.641, 4.326, 22.9], [7.491, 4.486, 21.069], [1.007, 6.089, 24.913], [8.505, 3.425, 16.897], [3.448, 9.588, 24.86], [2.395, 5.003, 19.35], [0.67, 0.839, 23.105], [3.389, 0.849, 22.91], [3.959, 4.158, 20.401], [9.178, 8.061, 19.213], [2.146, 4.332, 24.495], [8.691, 2.587, 24.868], [2.183, 2.922, 20.822], [0.681, 7.836, 23.096], [0.742, 6.068, 21.257], [8.654, 7.837, 22.895], [2.287, 3.895, 17.589], [2.028, 0.891, 21.098], [9.698, 9.489, 21.207], [1.006, 9.582, 24.912], [0.549, 0.661, 19.716], [4.297, 0.1, 16.992], [7.759, 9.98, 17.748], [2.854, 5.349, 16.31], [9.352, 0.298, 15.319], [2.313, 1.675, 17.572], [7.144, 5.023, 14.932], [10.686, 8.576, 14.836], [10.319, 10.312, 12.367], [5.323, 0.997, 12.81], [1.537, 2.919, 14.115], [1.676, 9.137, 13.24], [3.392, 8.164, 16.4], [3.856, 1.321, 18.155], [3.196, 6.764, 15.389], [7.374, 3.435, 15.649], [6.687, 7.892, 19.037], [2.135, 7.089, 14.207], [10.361, 1.622, 17.313], [9.745, 9.237, 15.962], [3.038, 10.081, 14.623], [6.053, 4.247, 19.634], [3.506, 0.637, 19.697], [4.797, 9.654, 21.389], [5.514, 9.121, 15.249], [7.875, 8.407, 17.94], [1.832, 9.34, 21.138]]}, "run_times": ["melt and quench of 2 cells with the learned potential PET-MAD, 64 runs (169 atoms): 3,159 to 12,857 s each on 4 vCPUs (AMD EPYC, Intel Xeon).", "r²SCAN relaxation, 128 runs (169 atoms): 112 to 1,063 s each on 16 vCPUs (AMD EPYC, Intel Xeon).", "HSE06 single point, 4 runs (169 atoms): 953 to 1,256 s each on 16 vCPUs (AMD EPYC, Intel Xeon)."]}